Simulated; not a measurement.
{"formula": "MgCdSe2", "space_group": "I-42d", "property": "infrared spectrum", "method": {"name": "r²SCAN+rVV10, from the harmonic vibrations at Γ and the Born charges, with the response to a field in r²SCAN", "program": "dft", "known_error": "In our tests of r²SCAN on 200 measured infrared and Raman lines of 41 crystals, half of the frequencies were within 1.6% and nine in ten within 7%, soft ones worst, but no intensity was compared with a measurement."}, "notes": ["By symmetry, the optical modes are A1 + 3B1, seen in Raman spectra alone; 3B2 + 6E, seen in both Raman and infrared spectra; and 2A2, seen in neither.", "Only a few kinds of bond are examined in naming a mode's motion, so it may also stretch others.", "The lines are at their harmonic, transverse frequencies. Stability away from Γ wasn't calculated. Intensities are areas, averaged over directions and for a mole of the formula as it's written. A relative one has the largest as 100, and is null where symmetry forbids the line. Brackets give the direction of the field that is absorbed. Only the main shares of the kinetic energy are given.", "The remaining notes are on the crystal's structure and ground state.", "The gap in r²SCAN+rVV10 is typically 20 to 30% too narrow, by our tests."], "structure": {"cell": {"a": 6.006, "c": 12.043}, "sites": [["Mg", "4a", 0, 0, 0], ["Cd", "4b", 0, 0, 0.5], ["Se", "8d", 0.2376, 0.25, 0.125]], "relaxed_in": "r²SCAN+rVV10", "starting_structure": "a calculated one from the Alexandria database"}, "values": {"infrared_active_lines": 9, "strongest_line_cm-1": 282, "its_intensity_km_per_mol": 395, "total_intensity_km_per_mol": 867, "highest_polar_longitudinal_frequency_cm-1": 317, "lines": [{"frequency_cm-1": 51, "symmetry": "E (⊥ c)", "relative_intensity": 0, "raman_active": true, "kinetic_energy": "Cd 63%, Se 34%"}, {"frequency_cm-1": 67, "symmetry": "B1", "relative_intensity": null, "raman_active": true, "kinetic_energy": "Cd 62%, Se 31%"}, {"frequency_cm-1": 71, "symmetry": "B2 (∥ c)", "relative_intensity": 1, "raman_active": true, "kinetic_energy": "Se 49%, Cd 34%, Mg 16%"}, {"frequency_cm-1": 89, "symmetry": "E (⊥ c)", "relative_intensity": 2, "raman_active": true, "kinetic_energy": "Se 64%, Mg 18%, Cd 17%"}, {"frequency_cm-1": 160, "symmetry": "E (⊥ c)", "relative_intensity": 26, "raman_active": true, "kinetic_energy": "Cd 51%, Se 44%", "motion": "stretches Cd–Se"}, {"frequency_cm-1": 165, "symmetry": "A2", "relative_intensity": null, "raman_active": false, "kinetic_energy": "Se 100%"}, {"frequency_cm-1": 165, "symmetry": "A1", "relative_intensity": null, "raman_active": true, "kinetic_energy": "Se 100%"}, {"frequency_cm-1": 175, "symmetry": "A2", "relative_intensity": null, "raman_active": false, "kinetic_energy": "Se 100%"}, {"frequency_cm-1": 178, "symmetry": "B1", "relative_intensity": null, "raman_active": true, "kinetic_energy": "Se 59%, Cd 37%", "motion": "stretches Cd–Se"}, {"frequency_cm-1": 178, "symmetry": "B2 (∥ c)", "relative_intensity": 23, "raman_active": true, "kinetic_energy": "Se 71%, Cd 27%", "motion": "stretches Cd–Se"}, {"frequency_cm-1": 179, "symmetry": "E (⊥ c)", "relative_intensity": 13, "raman_active": true, "kinetic_energy": "Se 69%, Cd 30%", "motion": "stretches Cd–Se"}, {"frequency_cm-1": 276, "symmetry": "E (⊥ c)", "relative_intensity": 7, "raman_active": true, "kinetic_energy": "Mg 84%, Se 15%", "motion": "stretches Mg–Se"}, {"frequency_cm-1": 282, "symmetry": "E (⊥ c)", "relative_intensity": 100, "raman_active": true, "kinetic_energy": "Mg 81%, Se 19%", "motion": "stretches Mg–Se"}, {"frequency_cm-1": 285, "symmetry": "B2 (∥ c)", "relative_intensity": 46, "raman_active": true, "kinetic_energy": "Mg 74%, Se 26%", "motion": "stretches Mg–Se"}, {"frequency_cm-1": 297, "symmetry": "B1", "relative_intensity": null, "raman_active": true, "kinetic_energy": "Mg 90%", "motion": "stretches Mg–Se"}]}, "ground_state": {"method": "r²SCAN+rVV10", "program": "dft", "energy_above_hull_meV_per_atom": 13, "magnetic_order": "none"}, "notes_on_the_results": {"notes": ["The Born charges, as means over directions and each element's atoms, are 1.91 for Mg, 2.15 for Cd and −2.03 for Se."]}, "run_times": {"this_property": ["r²SCAN+rVV10 finite-difference Γ-point phonons with their ground state (8 atoms, 75 k-points): 34 s on 16 vCPUs (Intel Xeon).", "r²SCAN DFPT permittivity and Born charges with their ground state (8 atoms, 75 k-points, further k-points of its own for the field's response): 73 s on 4 vCPUs (Intel Xeon).", "Together these used 14 vCPU-minutes."]}}